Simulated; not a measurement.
{"fragment": "SiCl4", "formula": "SiCl4", "covered_by": "Si*, 16 in the cell, or 13.7 a nm²", "face": "CoSi(100)", "about": "Part of a network of reactions for the thermal atomic layer deposition of CoSi on itself. The slab was cut from the crystal at rev-vdW-DF2's lattice (a = 4.419 Å), and is 7.5 Å thick, with its lowest 50% of atoms held and Co and Si outermost. In rev-vdW-DF2 it had the lowest surface energy, by only 1 to 3%, of 29 endings of 6 low-index faces that aren't polar, each in its smallest cell, at chemical potentials midway between those of the film's equilibria with its two neighbouring solids. In rev-vdW-DF2's tests of this slab with Cl, CO and an adatom, a finer k-mesh than the energies' moved an energy of adsorption by up to 0.008 eV (0.5%), a wider cell (where the site was the same) by 0.005 eV (0.3%), and more held layers by 0.01 eV (0.7%), where the percentages are of those energies' mean size. The clean slab has no moment in rev-vdW-DF2, but r²SCAN+rVV10 has a magnetic state that is 20 meV an atom lower, which isn't used.", "method": "Plane-wave PAW DFT in our DFT code. rev-vdW-DF2 made the structures and vibrations, from starts that learned potentials proposed, and r²SCAN+rVV10, optB88-vdW and RPBE are single points on those structures. optB88-vdW is close kin to rev-vdW-DF2, so their agreement shows little. RPBE has no dispersion, so it binds large fragments too weakly, to the slab and to each other. A star marks what is adsorbed. Energies are electronic, with no zero-point energy unless they say so. PET-MAD ran with D3 dispersion. The slab is Co48Si48, with its lowest 48 atoms held, in a cell of 1.17 nm² by 27.5 Å, with a dipole correction. Its k-mesh is 2×2 shifted for structures and 3×3 for energies, which are extrapolated from a Gaussian smearing of 0.2 eV. Each energy had a search for lower electronic states. rev-vdW-DF2's also tested for a magnet, and the other methods have spin only where it found one. In a bond or a structure the slab's atoms are marked (s) and the layer's (l), and z is from the slab's highest atom under the layer alone. Atoms count as bonded within 1.22 times the sum of their covalent radii plus 0.1 Å, and hollows of different stacking aren't told apart. Wavenumbers are with the slab held still, so by the reduced mass the stretch of a bond to one of its atoms is too low, by up to about half where that atom is much the lighter. The layer is held still too, so the stretch of a heavy atom's bond to one of its light atoms can be several times too low. The layer serves as the surface. Its atoms stay near their places in the lowest arrangement found in which all touch the slab, and none of the slab's moves by over about 1.8 Å. Each energy is taken against that layer alone. Whatever the equation names is added to the whole layer. Whether such a layer would form, or last at a process's temperature, isn't tested here.", "the_layer_alone_in_rev-vdW-DF2": {"copies_by_their_bonds": {"Si to 1 Co and 1 Si": 6, "Si to 2 Co and 1 Si": 3, "Si to 1 Co": 2, "Si to 2 Co and 2 Si": 2, "Si to 1 Si": 2, "Si to 2 Co and 3 Si": 1}, "contacts_of_bonding_length_between_copies": {"Si–Si": 22}}, "known_errors": ["Against 9 binding energies of H, O and small molecules on Ru, Rh and Ir, derived from measurements, the mean absolute error was 0.33 eV (29% of the mean size) in rev-vdW-DF2, 0.49 (43%) in r²SCAN+rVV10, 0.33 (29%) in optB88-vdW and 0.29 (25%) in RPBE. In rev-vdW-DF2, all of them were too strong. RPBE's error is mostly that of NH₃ and two alkanes, which it binds too weakly or not at all. In rev-vdW-DF2, 7 differences between them of over 0.2 eV (0.61 on average) were 25% off, and 100% had the right sign. So rev-vdW-DF2 missed our pass mark (0.2 eV and 25%, with differences under 50% off and 85% right in sign). Trends between faces are barely tested. No measured case had a halogen, a precursor or a large ligand, or was on Mo or a compound.", "That check is of clean faces. Among spectators only two values were checked, water's binding among O on Ru and CO's barrier to burning among O on Rh (with 0.44 of a layer, against the measured 0.5), and the mean absolute error was 0.18 eV (20% of the mean size) in rev-vdW-DF2, 0.33 (37%) in r²SCAN+rVV10, 0.18 (21%) in optB88-vdW and 0.27 (30%) in RPBE. These are too few for a pass.", "A lower arrangement may exist. A fragment that is no step's reactant has seldom had such a start.", "Of 161 random states and tops on covered faces, a search twice as long from another seed found one lower by over 0.1 eV for 29 (18%), by 1.12 eV at most, and only a higher one for 25. It found one for 1 of the 2 that had none.", "In 14 random cases with no spin in the narrower cells, VASP's r²SCAN+rVV10 gave the saddles' heights over their two ends within 0.008 eV of this program's on average (1.0% of their mean size), and 0.04 eV at worst."], "search": "The learned potential PET-MAD relaxed 112 starts, and then 96 changes to the lowest. The starts brought the free molecule down onto the layer, so a lower form may lie behind a barrier. Another learned potential relaxed the lowest again, with more starts. DFT relaxed 5 of the proposed structures.", "reaction": "SiCl4(g) → SiCl4*", "its_energy_eV": {"covered": {"rev-vdW-DF2": -0.44, "r²SCAN+rVV10": -0.45, "optB88-vdW": -0.55, "RPBE": 0.24, "range": "0.79 eV, 188% of their mean size (0.11 eV without RPBE)", "signs": "differ, but only by RPBE's"}, "clean": {"rev-vdW-DF2": -0.63, "r²SCAN+rVV10": -0.74, "optB88-vdW": -0.71, "RPBE": 0.26}}, "rise_from_the_clean_face_eV": {"rev-vdW-DF2": 0.19, "r²SCAN+rVV10": 0.29, "optB88-vdW": 0.16, "RPBE": -0.02, "range": "0.31 eV, 188% of their mean size (0.13 eV without RPBE)", "signs": "too near zero to tell"}, "in_rev-vdW-DF2": {"bonded": "no bond to the slab", "bonded_on_the_clean_face": "Cl to 1 Co", "bonds_to_the_slab_Å": "none, and the nearest contact is 3.77 Å", "own_bonds_Å": {"Cl1–Si2": 2.04, "Si2–Cl3": 2.04, "Si2–Cl4": 2.04, "Si2–Cl5": 2.04}, "bader_charge_e": -0.05, "bader_charges_e": {"Cl1": -0.71, "Si2": 2.86, "Cl3": -0.73, "Cl4": -0.73, "Cl5": -0.73}, "work_function_eV": {"the_layer_alone": 4.54, "with_it": 4.47}, "wavenumbers_cm-1": "13 13 18 35 38 40 139 140 202 206 207 392 576 578 590", "structure_Å": "Cl1 0.00 0.00 7.76; Si2 -0.04 0.31 5.75; Cl3 0.92 2.06 5.32; Cl4 -1.98 0.41 5.12; Cl5 0.91 -1.24 4.81"}, "notes": ["SiCl4* is bound differently on the clean face (Cl to 1 Co), so the two faces' values are of unlike states."], "run_times": ["a search for a fragment's layers with the learned potential PET-MAD (120 atoms): 4,148 s on 16 vCPUs (AMD EPYC).", "anneals by molecular dynamics, and relaxations with a learned potential, and not DFT (112 atoms): 157 s on one shared H100.", "relaxations with a learned potential, and not DFT, 2 runs (112 to 117 atoms): 2 to 18 s each on one shared H100.", "rev-vdW-DF2 relaxation of a slab in our DFT code, 9 runs (112 to 117 atoms): 84 to 555 s each on 16 vCPUs (AMD EPYC, Intel Xeon).", "rev-vdW-DF2 single point on a slab in our DFT code, with a search for lower electronic states, 4 runs (112 to 117 atoms): 28 to 774 s each on 16 vCPUs (AMD EPYC, Intel Xeon).", "a search for a fragment's poses with the learned potential PET-MAD (117 atoms): 717 s on 16 vCPUs (Intel Xeon).", "r²SCAN+rVV10 single point on a slab in our DFT code, with a search for lower electronic states, 2 runs (112 to 117 atoms): 271 to 400 s each on 16 vCPUs (AMD EPYC, Intel Xeon).", "optB88-vdW single point on a slab in our DFT code, with a search for lower electronic states, 2 runs (112 to 117 atoms): 52 to 92 s each on 16 vCPUs (AMD EPYC).", "RPBE single point on a slab in our DFT code, with a search for lower electronic states, 2 runs (112 to 117 atoms): 97 to 124 s each on 16 vCPUs (AMD EPYC, Intel Xeon).", "rev-vdW-DF2 force constants of an adsorbate by finite differences in our DFT code (117 atoms): 760 s on 16 vCPUs (Intel Xeon)."]}